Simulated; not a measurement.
{"material": "amorphous SiO₂/largely crystalline HfO₂ with an oxide layer of 50% Gd and 50% Zr", "family": "dipole layers between amorphous silica and largely crystalline hafnia", "design": {"dopant": "Gd", "codopant": "Zr", "share": 50}, "added_cations_1e14_per_cm2": {"Gd": 3.63, "Zr": 3.63}, "method": "Learned potentials made this structure. NEP89 quenched the two films, and PET-MAD relaxed them, and then, with every mass set to 25 u, melted the middle of the stack at 5000 K, held it at 3200 K for 4.5 ps, cooled it to 1400 K in 9 ps and then to 100 K, and relaxed it. r²SCAN in VASP at 420 eV (PAW, Γ point, dipole correction) then relaxed it for up to 12 steps, towards 0.12 eV/Å. Atoms tagged 0 stayed where the potentials put them, and those tagged 2 moved as one body. A threshold shift is the vacuum step of a blank, which is the same stack with a layer of HfO₂, less this stack's. The learned potential is poor for open 4f shells, so it melted Y in place of Gd, and only the DFT relaxation tells the two apart. There Gd is trivalent, with its 4f electrons held in the core, so their levels are left out of the gap. Our DFT code has no PAW file of Eu, Gd or Yb with 4f in the core, so VASP calculated these cells. The undoped ones are our DFT code's.", "check_against_measurements": "This method missed its check: for six elements, differences between mean shifts were 0.32 V off, where 0.25 was allowed and predicting no change gives 0.44. That supports a large change's direction, and not its size. The other quantities are unchecked. Measured with Gd alone, in other stacks: about −0.35 V from a cap of unknown dose, though +0.11 V without the gate's silicon overlayer (Caraveo-Frescas et al., Applied Physics Letters, 2012). No measured shift was compared for Zr.", "limits": "There is no silicon channel, gate metal or fixed charge, and the layer was put at the interface by hand. The potentials have no explicit long-range electrostatics. PET-MAD's energies favour large dipoles more than r²SCAN's do, so it probably exaggerates differences between layers. The slab's free faces can set its gap. The melt's height is fixed by an assumed volume for each oxide, which the added thickness mostly repeats.", "note": "This is one small glass. Its step scatters from glass to glass by 0.6 to 1.2 V, depending on the layer, so only the mean of many is a prediction. A state's shares are of its weight inside VASP's PAW spheres, and another division would give other shares.", "zero_of_the_shifts": "The blank only adds HfO₂ to HfO₂, which should shift nothing, yet its vacuum step lies 0.26 ± 0.05 V from that of the stack with no layer, for an unknown cause. So the zero of these shifts is unsure by about that much, and those from the blank were mostly more negative than the measured ones. This layer's mean shift is negative from the blank and positive from the stack with no layer, so the calculation doesn't show which way it moves a threshold.", "threshold_shift_of_all_cells_V": {"mean": -0.202, "standard_error": 0.063, "cells": 128, "mean_from_the_stack_with_no_layer": 0.063}, "r2SCAN": {"vacuum_step_hafnia_less_silica_eV": -1.201, "slab_gap_eV": 4.153, "highest_filled_state_shares": {"O": 0.97, "Si": 0.01, "Hf": 0.01, "Gd": 0.0, "Zr": 0.01}, "lowest_empty_state_shares": {"O": 0.15, "Si": 0.0, "Hf": 0.84, "Gd": 0.0, "Zr": 0.01}, "threshold_shift_V": -0.358, "largest_force_left_eV_per_angstrom": 0.112, "dopants": {"Gd": {"effective_coordination_number": 5.72, "oxygen_bond_angstrom": 2.307, "share_of_its_oxygens_on_Si": 0.56, "share_of_its_oxygens_on_Hf": 0.33}, "Zr": {"effective_coordination_number": 5.46, "oxygen_bond_angstrom": 2.098, "share_of_its_oxygens_on_Si": 0.28, "share_of_its_oxygens_on_Hf": 0.56}}, "Si_O_Si_bridges": 41, "oxygens_on_one_Si": 14, "O_O_bonds": 0}, "structure_from_the_learned_potentials": {"cell_angstrom": [10.5, 10.5, 29.0], "elements": "O O Si O O O O Si Si O O Si O O O Si O O Si Si Si O O Si O O O Si O O Si Si O O O O O Si Si O O O Si Si O O Si O O Si O O O O O O O O O Si O Si Si O O O O Si Si O O Si O Hf O Hf O Hf Hf O O Hf Hf O O O O Hf O O O O O O O Hf O Hf O Hf O Hf O O Hf O O Hf O O O Hf O Hf O O O O O Hf O O O Hf O O O O Hf Hf O Hf Hf Hf O O O Hf O O O O O Hf O O O O O Gd O O Gd O O O Gd O O O Gd O Zr Zr Zr Zr", "tags": "0111010001010011100100100000110011000100101011101110101000011010111101111122111211212222112221121111121221112222222211111211121212211212222112221111111111111111111111", "positions_angstrom": [[2.293, 9.936, 7.101], [7.884, 0.529, 9.749], [3.822, 7.646, 11.209], [2.565, 4.92, 10.85], [10.026, 10.475, 7.306], [3.153, 8.92, 10.516], [7.614, 9.796, 5.998], [3.198, 8.731, 6.507], [0.568, 2.601, 8.574], [3.962, 1.562, 12.718], [9.346, 1.275, 5.21], [3.808, 1.44, 11.05], [1.461, 1.271, 8.582], [9.196, 4.045, 5.341], [3.161, 3.618, 14.248], [6.066, 6.235, 9.735], [4.922, 7.98, 12.356], [6.15, 9.936, 8.153], [1.002, 10.329, 8.001], [7.094, 4.027, 11.604], [3.392, 6.002, 7.383], [3.493, 7.612, 7.66], [8.259, 4.944, 12.128], [0.441, 7.893, 5.707], [5.853, 1.203, 6.192], [0.282, 7.858, 7.348], [1.754, 5.787, 7.45], [6.083, 5.442, 6.649], [6.896, 7.352, 10.618], [5.153, 0.65, 10.545], [0.398, 6.431, 8.159], [9.341, 2.633, 6.13], [6.361, 4.751, 10.322], [3.807, 2.817, 10.215], [2.081, 8.043, 5.435], [0.166, 2.857, 7.032], [4.703, 9.292, 6.025], [3.009, 4.047, 9.573], [6.062, 10.117, 6.537], [10.09, 9.16, 5.125], [4.256, 9.196, 16.896], [6.029, 2.026, 8.652], [8.733, 0.995, 16.859], [9.2, 10.286, 5.901], [0.887, 9.519, 9.422], [1.528, 3.757, 9.029], [1.762, 9.753, 10.774], [9.614, 5.577, 7.563], [0.95, 9.396, 12.115], [2.95, 2.026, 14.002], [9.771, 2.461, 9.543], [6.267, 6.156, 8.092], [7.32, 7.655, 13.336], [4.55, 5.86, 6.182], [2.375, 0.755, 10.914], [10.116, 6.56, 5.195], [7.469, 5.895, 5.875], [5.995, 3.833, 6.652], [8.076, 2.392, 7.11], [6.313, 0.582, 9.339], [2.512, 6.998, 11.966], [9.087, 5.544, 5.986], [8.843, 1.589, 10.555], [3.85, 4.76, 8.353], [5.535, 5.521, 17.554], [7.661, 2.51, 11.245], [4.524, 6.698, 10.1], [1.399, 6.002, 11.163], [6.465, 2.39, 7.135], [6.037, 3.556, 12.744], [0.625, 6.493, 9.784], [6.57, 8.223, 12.0], [6.518, 4.898, 20.249], [8.864, 8.836, 18.804], [4.745, 0.564, 21.865], [8.237, 1.826, 23.444], [5.86, 2.085, 15.085], [1.093, 6.323, 19.525], [4.55, 2.202, 19.852], [6.483, 2.977, 23.873], [4.846, 1.478, 18.046], [7.746, 8.983, 14.99], [9.983, 4.412, 22.342], [0.956, 2.224, 17.869], [4.745, 5.814, 21.86], [9.99, 0.536, 23.818], [1.234, 0.57, 21.861], [4.739, 7.074, 23.441], [2.732, 9.649, 20.143], [8.322, 0.126, 13.94], [9.993, 8.227, 23.871], [8.241, 8.542, 22.058], [4.742, 8.541, 22.053], [6.332, 7.747, 15.931], [6.507, 2.15, 20.334], [4.738, 1.826, 23.444], [9.614, 10.396, 17.699], [4.85, 5.689, 19.409], [9.614, 8.372, 14.25], [5.232, 0.652, 16.297], [7.383, 9.942, 19.532], [1.235, 1.827, 23.443], [1.013, 4.966, 18.208], [1.234, 3.294, 22.051], [1.236, 7.077, 23.438], [2.463, 7.693, 15.234], [8.831, 7.94, 16.719], [10.093, 3.544, 18.509], [6.494, 0.536, 23.816], [4.737, 3.288, 22.049], [2.987, 5.784, 23.803], [9.99, 9.664, 22.345], [8.233, 5.82, 21.861], [2.986, 4.407, 22.339], [8.235, 3.293, 22.053], [1.229, 5.817, 21.858], [8.577, 4.96, 18.018], [2.69, 1.814, 20.2], [7.37, 0.144, 16.45], [7.313, 6.256, 16.91], [4.426, 6.141, 14.517], [2.987, 8.224, 23.869], [3.828, 4.115, 19.724], [8.127, 1.239, 19.892], [10.01, 4.712, 20.239], [6.488, 5.784, 23.817], [7.308, 7.286, 18.856], [6.487, 8.226, 23.875], [2.901, 8.806, 18.383], [6.493, 9.66, 22.347], [8.245, 0.569, 21.862], [1.151, 0.782, 19.638], [8.273, 5.833, 19.822], [6.486, 4.411, 22.344], [10.022, 2.103, 19.998], [9.985, 2.978, 23.871], [2.987, 0.535, 23.812], [8.239, 7.074, 23.445], [2.986, 2.976, 23.869], [0.79, 9.858, 15.294], [10.04, 9.898, 20.205], [1.24, 8.544, 22.047], [9.984, 5.786, 23.813], [2.99, 9.66, 22.344], [6.807, 9.767, 11.868], [7.542, 5.274, 15.199], [0.314, 6.072, 15.137], [1.152, 7.803, 17.957], [1.38, 1.552, 13.918], [9.073, 6.128, 13.636], [3.315, 1.219, 15.426], [1.875, 10.429, 17.824], [2.244, 5.728, 14.096], [8.38, 2.167, 17.949], [9.71, 0.969, 11.744], [5.618, 9.824, 14.553], [5.569, 4.26, 14.705], [0.512, 5.642, 12.43], [9.794, 7.256, 19.76], [3.177, 6.918, 19.378], [6.469, 1.064, 13.067], [9.751, 1.583, 15.743], [10.324, 10.472, 13.424], [4.518, 8.083, 15.076], [1.253, 1.06, 16.22], [0.465, 7.906, 15.896]]}, "structure_after_r2SCAN": {"cell_angstrom": [10.5, 10.5, 29.0], "elements": "O O Si O O O O Si Si O O Si O O O Si O O Si Si Si O O Si O O O Si O O Si Si O O O O O Si Si O O O Si Si O O Si O O Si O O O O O O O O O Si O Si Si O O O O Si Si O O Si O Hf O Hf O Hf Hf O O Hf Hf O O O O Hf O O O O O O O Hf O Hf O Hf O Hf O O Hf O O Hf O O O Hf O Hf O O O O O Hf O O O Hf O O O O Hf Hf O Hf Hf Hf O O O Hf O O O O O Hf O O O O O Gd O O Gd O O O Gd O O O Gd O Zr Zr Zr Zr", "tags": "0111010001010011100100100000110011000100101011101110101000011010111101111122111211212222112221121111121221112222222211111211121212211212222112221111111111111111111111", "positions_angstrom": [[2.293, 9.936, 7.101], [7.965, 0.552, 9.635], [3.886, 7.661, 11.153], [2.685, 4.905, 10.832], [10.026, 10.475, 7.306], [3.208, 8.917, 10.443], [7.614, 9.796, 5.998], [3.198, 8.731, 6.507], [0.568, 2.601, 8.574], [4.118, 1.573, 12.599], [9.346, 1.275, 5.21], [3.866, 1.407, 10.962], [1.461, 1.271, 8.582], [9.196, 4.045, 5.341], [3.399, 3.579, 14.22], [6.09, 6.181, 9.711], [5.014, 8.016, 12.279], [6.15, 9.936, 8.153], [1.002, 10.329, 8.001], [7.186, 4.022, 11.525], [3.392, 6.002, 7.383], [3.493, 7.612, 7.66], [8.424, 4.926, 11.88], [0.441, 7.893, 5.707], [5.853, 1.203, 6.192], [0.282, 7.858, 7.348], [1.754, 5.787, 7.45], [6.083, 5.442, 6.649], [6.966, 7.282, 10.54], [5.213, 0.614, 10.506], [0.398, 6.431, 8.159], [9.341, 2.633, 6.13], [6.362, 4.689, 10.27], [3.843, 2.767, 10.124], [2.081, 8.043, 5.435], [0.166, 2.857, 7.032], [4.703, 9.292, 6.025], [3.036, 4.011, 9.546], [6.062, 10.117, 6.537], [10.09, 9.16, 5.125], [4.57, 9.166, 16.683], [6.029, 2.026, 8.652], [8.982, 0.941, 16.591], [9.2, 10.286, 5.901], [0.907, 9.503, 9.404], [1.534, 3.749, 9.054], [1.81, 9.732, 10.735], [9.614, 5.577, 7.563], [1.023, 9.347, 12.07], [3.173, 2.017, 13.891], [9.762, 2.525, 9.505], [6.267, 6.156, 8.092], [7.449, 7.667, 13.178], [4.55, 5.86, 6.182], [2.429, 0.729, 10.887], [10.116, 6.56, 5.195], [7.469, 5.895, 5.875], [5.995, 3.833, 6.652], [8.076, 2.392, 7.11], [6.374, 0.574, 9.315], [2.588, 7.004, 11.912], [9.087, 5.544, 5.986], [8.902, 1.581, 10.493], [3.85, 4.76, 8.353], [5.899, 5.374, 17.28], [7.704, 2.47, 11.194], [4.567, 6.687, 10.068], [1.503, 5.978, 11.112], [6.465, 2.39, 7.135], [6.192, 3.623, 12.728], [0.684, 6.484, 9.773], [6.672, 8.219, 11.861], [6.956, 4.754, 19.92], [9.183, 8.708, 18.632], [5.249, 0.509, 21.512], [8.741, 1.77, 23.09], [6.082, 2.006, 14.918], [1.493, 6.223, 19.203], [5.021, 2.172, 19.63], [6.987, 2.922, 23.519], [5.228, 1.486, 17.807], [7.898, 8.972, 14.807], [10.487, 4.356, 21.988], [1.309, 2.168, 17.515], [5.248, 5.758, 21.506], [10.494, 0.48, 23.465], [1.738, 0.514, 21.507], [5.243, 7.018, 23.088], [3.236, 9.591, 19.836], [8.412, 0.093, 13.729], [10.497, 8.171, 23.517], [8.744, 8.486, 21.704], [5.246, 8.485, 21.699], [6.574, 7.68, 15.761], [7.008, 2.022, 19.968], [5.242, 1.77, 23.09], [9.76, 10.399, 17.592], [5.28, 5.65, 19.163], [9.749, 8.41, 14.143], [5.487, 0.572, 16.113], [7.732, 9.772, 19.476], [1.739, 1.771, 23.089], [1.418, 4.898, 17.853], [1.738, 3.238, 21.698], [1.74, 7.021, 23.084], [2.739, 7.594, 15.161], [9.098, 7.905, 16.613], [10.492, 3.5, 18.171], [6.998, 0.48, 23.462], [5.241, 3.232, 21.696], [3.491, 5.729, 23.45], [10.494, 9.608, 21.991], [8.737, 5.764, 21.507], [3.49, 4.351, 21.985], [8.739, 3.237, 21.7], [1.733, 5.762, 21.504], [8.997, 4.93, 17.684], [3.15, 1.759, 19.817], [7.598, 0.1, 16.262], [7.644, 6.238, 16.697], [4.668, 6.09, 14.301], [3.491, 8.168, 23.516], [4.236, 4.108, 19.555], [8.606, 1.093, 19.534], [10.469, 4.634, 19.897], [6.992, 5.729, 23.464], [7.602, 7.151, 18.678], [6.991, 8.17, 23.521], [3.245, 8.712, 18.123], [6.997, 9.604, 21.993], [8.749, 0.513, 21.509], [1.582, 0.747, 19.354], [8.691, 5.705, 19.51], [6.99, 4.355, 21.99], [10.448, 2.042, 19.654], [10.489, 2.922, 23.517], [3.491, 0.479, 23.458], [8.743, 7.018, 23.092], [3.49, 2.92, 23.516], [1.119, 9.734, 15.043], [10.494, 9.822, 19.894], [1.744, 8.488, 21.694], [10.488, 5.73, 23.46], [3.494, 9.604, 21.991], [6.924, 9.742, 11.626], [7.82, 5.253, 15.004], [0.492, 6.072, 14.982], [1.463, 7.734, 17.75], [1.609, 1.568, 13.797], [9.225, 6.112, 13.442], [3.581, 1.127, 15.245], [2.137, 10.297, 17.584], [2.446, 5.631, 13.99], [8.758, 2.205, 17.597], [9.83, 0.96, 11.63], [5.852, 9.77, 14.363], [5.783, 4.22, 14.772], [0.654, 5.528, 12.363], [10.17, 7.142, 19.474], [3.569, 6.826, 19.039], [6.569, 1.068, 12.884], [10.013, 1.304, 15.39], [10.418, 10.49, 13.35], [4.754, 8.005, 14.845], [1.575, 0.924, 15.973], [0.702, 7.867, 15.742]]}, "run_times": ["melt and quench of 2 cells with the learned potential PET-MAD, 64 runs (166 atoms): 2,068 to 4,930 s each on 4 vCPUs (AMD EPYC, Intel Xeon).", "r²SCAN relaxation in VASP, 128 runs (166 atoms): 1,004 to 11,550 s each on 16 vCPUs (AMD EPYC, Intel Xeon).", "HSE06 single point in VASP, 4 runs (166 atoms): 1,607 to 2,056 s each on 16 vCPUs (AMD EPYC, Intel Xeon)."]}